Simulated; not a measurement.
{"formula": "Ba5In2Al2IrO13Cl", "space_group": "P6_3/mmc", "property": "relaxed structure and formation energy", "method": {"name": "r²SCAN", "program": "dft", "known_error": "On oxides and halides in our tests, it missed measured formation enthalpies by 0.07 eV per atom and volumes by 1% on average. Its competing phases and elements may have used any of our builds. Put on one zero, their energies agreed within 0.13 meV per atom in nine of ten, but about one magnetic run in fifty ended in another state."}, "notes": ["A learned potential took the relaxation's first steps, and DFT finished it. No distortion of lower symmetry was looked for, except any that an order of spins or orbitals brings, so the crystal may be unstable against one.", "The values with spin–orbit coupling rest on a further run, with no atom moved and the spins started along c. All the others leave it out.", "The hull is built from a list of measured and predicted phases of these elements, in the same method. Most of those were relaxed by a learned potential and then loosely by DFT, which in a few left the potential's cell as it was.", "In our tests the cohesive energies of 22 transition metals missed by 0.4 eV per atom on average, and a compound carries its elements' errors in proportion.", "A label such as Ba1 counts that element's sites, in the structure's order.", "Our list of phases has no other structure of this formula, so none was compared.", "Its gap is called direct or indirect in the zone of the magnetic cell, which is twice as large as the crystal's primitive cell and folds its bands.", "With spin–orbit coupling a gap in r²SCAN is usually too narrow, so it needn't be nearer the real one than the gap without.", "The magnetic orders were compared without spin–orbit coupling, which is strong on Ir, and can change which is lowest.", "r²SCAN can choose the wrong magnetic order, or give one to a crystal that really has none."], "caution": "Some of these results are doubtful; see the notes after them.", "structure": {"cell": {"a": 5.874, "c": 25.231}, "sites": [["Ba", "2b", 0, 0, 0.25], ["Ba", "4f", "1/3", "2/3", 0.0399], ["Ba", "4f", "1/3", "2/3", 0.6307], ["In", "4e", 0, 0, 0.1122], ["Al", "4f", "1/3", "2/3", 0.1817], ["Ir", "2a", 0, 0, 0], ["O", "2c", "1/3", "2/3", 0.25], ["O", "12k", 0.1548, 0.3096, 0.5474], ["O", "12k", 0.1734, 0.3468, 0.1551], ["Cl", "2d", "1/3", "2/3", 0.75]], "relaxed_in": "r²SCAN", "before_relaxation": {"source": "a measured one from the Crystallography Open Database", "space_group": "P6_3/mmc", "cell": {"a": 5.86, "c": 25.101}, "sites": [["Ba", "2b", 0, 0, 0.25], ["Ba", "4f", "1/3", "2/3", 0.0399], ["Ba", "4f", "1/3", "2/3", 0.63], ["In", "4e", 0, 0, 0.1124], ["Al", "4f", "1/3", "2/3", 0.1836], ["Ir", "2a", 0, 0, 0], ["O", "2c", "1/3", "2/3", 0.25], ["O", "12k", 0.155, 0.31, 0.549], ["O", "12k", 0.172, 0.344, 0.1564], ["Cl", "2d", "1/3", "2/3", 0.75]]}}, "values": {"formation_energy_eV_per_atom": -2.593, "energy_above_hull_meV_per_atom": 0, "cohesive_energy_eV_per_atom": 5.41, "band_gap_eV": 0.56, "gap_is_direct": false, "least_direct_gap_eV": 0.59, "density_g_per_cm3": 6.19, "volume_Å3_per_atom": 15.71, "magnetic_order": "antiferromagnetic", "kind_of_order_is_decided_in_this_method": true, "net_moment_μB_per_formula_unit": 0.0, "formation_energy_with_spin_orbit_eV_per_atom": -2.594, "band_gap_with_spin_orbit_eV": 0.32, "dimensions_of_bonding": 3, "is_polar": false, "nearest_neighbours_Å": {"Al–O": 1.72, "Ir–O": 1.98, "In–O": 2.07, "Ba–O": 2.78, "Ba–Cl": 3.01}, "neighbours": {"Ba1": "9 O (6 at 2.97 and 3 at 3.39 Å) and 3 Cl at 3.39 Å", "Ba2": "12 O (3 at 2.85, 6 at 2.95 and 3 at 3.33 Å) [BaO₁₂ anticuboctahedron]", "Ba3": "9 O (3 at 2.78 and 6 at 3.00 Å) and 1 Cl at 3.01 Å", "In": "6 O (3 at 2.07 and 3 at 2.27 Å) [InO₆ octahedron, angles 74 to 95°]", "Al": "4 O (1 at 1.72 and 3 at 1.76 Å) [AlO₄ tetrahedron, angles 106 to 112°]", "Ir": "6 O at 1.98 Å [IrO₆ octahedron]", "O1": "2 Al at 1.72 Å (180° apart) and 3 Ba at 3.39 Å", "O2": "1 Ir at 1.98 Å, 1 In at 2.27 Å (Ir–O–In 83°) and 4 Ba (1 at 2.78, 1 at 2.85 and 2 at 2.95 Å)", "O3": "1 Al at 1.76 Å, 1 In at 2.07 Å (Al–O–In 171°) and 4 Ba (1 at 2.97, 2 at 3.00 and 1 at 3.33 Å)", "Cl": "5 Ba (2 at 3.01 and 3 at 3.39 Å, the nearest two 180° apart)"}, "shortest_distances_of_other_pairs_Å": {"In–Ir": 2.83, "Ba–In": 3.42, "Al–Al": 3.45, "Ba–Ir": 3.54, "Ba–Al": 3.58, "In–Al": 3.82, "Ba–Ba": 3.94}, "lowest_mixture_of_other_formulas": [{"formula": "Ba4InIrO8", "space_group": "Cmmm", "share_of_atoms": 0.292, "formation_energy_eV_per_atom": -2.334, "structure_is_by_analogy": true}, {"formula": "Ba3Al2O5Cl2", "space_group": "I2_13", "share_of_atoms": 0.25, "formation_energy_eV_per_atom": -3.195, "structure_is_by_analogy": true}, {"formula": "Ba2InIrO6", "space_group": "Fm-3m", "share_of_atoms": 0.208, "formation_energy_eV_per_atom": -2.063, "structure_is_from": "Alexandria"}, {"formula": "BaAl2O4", "space_group": "P6_3", "share_of_atoms": 0.146, "formation_energy_eV_per_atom": -3.326, "structure_is_from": "the Materials Project"}, {"formula": "In2O3", "space_group": "Ia-3", "share_of_atoms": 0.104, "formation_energy_eV_per_atom": -1.851, "structure_is_from": "the Materials Project"}], "energy_above_that_mixture_meV_per_atom": -6}, "measured": ["Measured at an unlisted temperature: a = 5.860 Å and c = 25.101 Å (Neubacher and Müller-Buschbaum, Journal of Alloys and Compounds, 1992; COD 2002539). The relaxed volume is 1.0% larger. In the measured cell, the relaxed fractional coordinates put every atom within 0.05 Å of its measured place.", "Measured: volume 15.55 Å³/atom (diffraction)."], "notes_on_the_results": {"notes": ["Through its 9 O and 3 Cl, Ba1 shares faces with 6 Ba and 2 In, edges with 6 Ba and 6 Al, and corners with 6 Ba. Through its 12 O, Ba2 shares faces with 7 Ba, 3 In, 1 Al and 3 Ir, and corners with 9 Ba and 3 In. Through its 9 O and 1 Cl, Ba3 shares faces with 7 Ba and 3 In, edges with 3 Al, and corners with 7 Ba and 3 Ir. Through its 6 O, In shares faces with 7 Ba and 1 Ir, and corners with 3 Ba and 3 Al. Through its 4 O, Al shares a face with 1 Ba, edges with 6 Ba, and corners with 3 In and 1 Al (Al–O–Al 180°). Through its 6 O, Ir shares faces with 6 Ba and 2 In, and corners with 6 Ba.", "The formation energy is relative to bcc Ba, tetragonal In, fcc Al, fcc Ir, O₂ molecules and Cl₂ molecules.", "The Ba₂InIrO₆ in the mixture lies 20 meV per atom below a measured form, which is in space group P-3m1 (COD 1539358).", "The relaxed crystal is itself among the listed phases, one from the Materials Project, and the Materials Project or the COD lists a sample in its space group.", "Its band edges weren't searched for again with spin–orbit coupling, so its gap with that may be too wide.", "Without a U, the gap in r²SCAN of a compound with moments on an open d shell can be several times too narrow.", "By the formula's charges, its Ir has four 5d electrons, and in an octahedron spin–orbit coupling usually leaves such an ion with no moment (J = 0). So the real crystal may well have no moments on Ir, and no order of them. In our tests K₂OsBr₆ and Ba₂YIrO₆ kept their moments even with the coupling, though both are really non-magnetic (Warzanowski et al., doi:10.1103/PhysRevB.108.125120, 2023; and Hammerath et al., arXiv:1707.06027, 2017)."]}, "run_times": {"relaxation_and_ground_state": ["The learned potential PET-MAD, first guess at the structure, which DFT may not use (48 atoms): 18 s on 4 vCPUs (AMD EPYC).", "r²SCAN single point, 14 runs (spin-polarised): from 11 s (48 atoms, 25 k-points, light settings) to 2.0 min (96 atoms, 48 k-points) on 16 vCPUs (AMD EPYC), summing to 9.5 min.", "r²SCAN single point (48 atoms, 25 k-points, light settings): 22 s on 4 vCPUs (AMD EPYC).", "r²SCAN relaxation (48 atoms, 50 k-points, spin-polarised, 6 steps): 35 s on 16 vCPUs (AMD EPYC).", "r²SCAN single point with band energies, 3 runs (96 atoms, spin-polarised): from 73 s (15 k-points, bands at 13 k-points) to 3.7 min (48 k-points, bands at 41 k-points) on 16 vCPUs (AMD EPYC), summing to 8.1 min.", "r²SCAN+SOC single point with band energies, 2 runs (96 atoms, 15 k-points, bands at 13 k-points): 6.8 to 9.2 min each on 16 vCPUs (AMD EPYC).", "Together these used 9.1 vCPU-hours."]}}